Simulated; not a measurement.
{"formula": "FeNi2Rh", "space_group": "I-4m2", "property": "optical response and colour of a metal", "method": {"name": "r²SCAN", "program": "dft", "known_error": "In our tests on 21 metals, its reflectance near 633 nm missed the measured one by 4 percentage points in the median, but by 19 to 28 in copper, TiN and AuAl₂, and in an earlier test by 38 in VN."}, "notes": ["The spectrum is that of independent particles, without local fields or spin–orbit coupling. The free electrons' damping isn't calculated, but taken as 0.1 eV. The transitions between bands are smeared by 0.1 eV, and their lifetimes, which would smooth peaks and dips, are left out.", "A reflectance is a flat surface's at normal incidence, and the colour is that of its mirror reflection in daylight. They and ε are means over polarisations. The film is free-standing and has that mean ε, and the sunlight is AM1.5G. The sphere is far smaller than the wavelength, and a value for a range is a mean over photon energy.", "These are the figures of the magnetic order that is given, and can change much with that order. The plasma energy and colour can be far off if the moments are false.", "The lowest plasmon is taken as the first energy at which ε₁ rises through zero with an ε₂ under 2, or under 5 if that zero is sharp.", "The remaining notes are on the crystal's structure and ground state.", "r²SCAN puts the magnetic metals Cr, Fe and Co too low in energy beside many of their compounds, so one that has been made can seem unstable, most of all where that element is among its competing phases.", "r²SCAN can give a metal moments that are too large, or that the real one lacks, and can choose the wrong order."], "caution": "The crystal's structure or ground state is in some doubt; see the notes after the results.", "values": {"unscreened_plasma_energy_of_free_electrons_eV": 5.35, "polarisation_of_plasmon_and_onset": "none, as they are those of the mean ε", "lowest_plasmon_eV": null, "interband_onset_eV": null, "reflectance_percent": {"450 nm": 66, "550 nm": 66, "633 nm": 65, "650 nm": 65}, "permittivity_at_633_nm": {"ε1": -6.0, "ε2": 36}, "interband_ε2": {"0.5 eV": 66, "0.75 eV": 39, "1 eV": 32, "1.25 eV": 32, "1.5 eV": 36, "2 eV": 34, "3 eV": 16, "5 eV": 6.0}, "plasmonic_quality_−ε1/ε2_at_633_nm": 0.17, "colour_CIELAB": {"L*": 85, "a*": -1, "b*": 0, "C*": 1}, "sunlight_absorbed_by_an_opaque_piece_percent": 34, "daylight_through_a_10_nm_film_percent": 13, "width_of_hyperbolic_range_eV": 0.0, "absorption_of_a_small_sphere_in_water_um2_per_um3": {"400 to 700 nm": 10, "700 to 1350 nm": 4.0}, "mean_interband_ε2_from_800_to_2500_nm": 38}, "structure": {"cell": {"a": 3.662, "c": 7.1}, "sites": [["Fe", "2a", 0, 0, 0], ["Ni", "2b", 0, 0, 0.5], ["Ni", "2c", 0, 0.5, 0.25], ["Rh", "2d", 0, 0.5, 0.75]], "relaxed_in": "r²SCAN", "starting_structure": "a calculated one from the Alexandria database"}, "ground_state": {"method": "r²SCAN", "program": "dft", "energy_above_hull_meV_per_atom": 46, "magnetic_order": "ferromagnetic"}, "notes_on_the_results": {"notes": ["The free electrons' plasma energy is 5.35 eV (5.3 across c and 5.4 along c). The mean ε₁ first rises through zero at 1.26 eV, but with an ε₂ of 34 that is too damped to count as a plasmon. The mean ε has no plasmon up to 24 eV.", "The mean ε₂ of the transitions between bands is already over 1 at 0.3 eV, the lowest energy that is looked at, so no onset is given.", "At 633 nm, depending on the polarisation, it reflects 64% across c and 67% along c, a contrast of 3 points.", "The absorption of a small sphere of it in water has no strong, clear peak between 0.5 and 5 eV, but rises to 89 μm² per μm³ by 5 eV. The sphere's plasmon needs ε₁ near −3.5 and a small ε₂.", "From 1.58 eV to 1.82 eV, ε₁ is negative for one polarisation and positive for another. But to count as hyperbolic it has to be larger in size than ε₂ in both, and no such range is 0.05 eV wide. Within that stretch it comes nearest at 1.68 eV, where ε is 2.3 + 34i across c and −3.0 + 40i along c.", "The remaining notes are on the crystal's structure and ground state.", "The crystal lies 46 meV per atom above another structure of this formula, one from Alexandria in space group P4/mmm.", "The ground state leaves out spin–orbit coupling, which is strong on Rh, and can change or remove the moments, and with them the order and any gap."]}, "run_times": {"this_property": ["r²SCAN single point with independent-particle optics (4 atoms, 4,500 k-points, 2,250-point k-mesh for the optics, 76 bands, k·p interpolation between the k-points, spin-polarised): 7.2 min on 4 vCPUs (Intel Xeon)."]}}